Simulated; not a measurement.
{"formula": "SrS", "space_group": "Fm-3m", "property": "the gap and the moments in a hybrid functional", "method": {"name": "a hybrid functional, starting from the crystal as relaxed in r²SCAN+rVV10", "program": "dft", "settings": {"hybrid": "r2SCANh"}, "run_in": "r²SCANh", "as_run": ["The DFT code calculated the crystal as relaxed in r²SCAN+rVV10, with no atom moved, in r²SCANh, which has 10% exact exchange at every range, with the rest of exchange and correlation from r²SCAN."], "in_general": "Bands and any moments are made self-consistent in the hybrid from the ground state's magnetic order, with atoms held and without spin–orbit coupling. The less a crystal screens, the more exact exchange it needs. In our tests against 125 nonmagnetic solids' measured gaps, HSE06 was mostly nearer where PBE0 gave under 5 eV, which averaged 0.5 too wide. PBE0 was nearer above. Beyond 6.5 eV both fell short. The DFT code gives the levels and the moments, and our own scripts find the band edges among them."}, "notes": ["The DFT code calculated the crystal as relaxed in r²SCAN+rVV10, with no atom moved, in r²SCANh, which has 10% exact exchange at every range, with the rest of exchange and correlation from r²SCAN."], "structure": {"cell": {"a": 6.017}, "sites": [["Sr", "4a", 0, 0, 0], ["S", "4b", 0.5, 0.5, 0.5]], "relaxed_in": "r²SCAN+rVV10", "starting_structure": "a measured one from the Crystallography Open Database"}, "values": {"band_gap_by_r²SCANh_in_eV": 3.49}, "notes_on_the_results": {"notes": ["Band gap (r²SCANh): 3.49 eV, indirect, from Γ to X. The least direct gap is 3.99 eV, at X. r²SCAN+rVV10's own gap is 2.85 eV, and its least direct gap is 3.33 eV."]}, "run_times": {"this_calculation": ["r²SCANh single point (2 atoms, 6×6×6 k-mesh): 2 s on 16 vCPUs (Intel Xeon)."]}}